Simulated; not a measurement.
{"series": "dissociative adsorption, as the cover of the other sites changes (reaction: H₂O(g) → OH* + H*; crystal: Si; face: (001)-2×1 with rebonded SB steps; at two neighbouring rebonded atoms at a step's foot (bare Si and bare Si))", "what_changes": "the cover of the other sites", "about": "These values are gathered from the members' own records, and the series may have further members that aren't given here. A pair of members is compared in the methods that have both. The methods disagree on it if two put it in opposite orders, each by more than any stated margin, and it's otherwise too close to tell if one is within that margin. Signs are counted likewise. A percentage is null where the mean size is within the margin. Agreement between methods doesn't show that they're right.", "quantities": [{"quantity": "the adsorption energy, in eV", "methods_and_checks": ["Plane-wave PAW DFT on slabs in the DFT code, with no zero-point terms. A learned potential proposed the structures, r²SCAN+rVV10 converged them, and any other method is a single point on those. This sort of step missed our check against measurements. Against 3 measured activation energies of hydrides' and HCl's sticking on Si(001) and Ge(001), with zero-point terms added and the lowest of our mechanisms for each, r²SCAN+rVV10 was off by 0.33 eV on average (98% of their mean size), and too low in each. On the same structures the error was 0.26 eV (77%) in HSE06-D3(BJ), 0.21 eV (62%) in rev-vdW-DF2, 0.19 eV (57%) in RPBE. An apparent activation energy of sticking is only a rough measure of the saddle's energy from the gas. RPBE has no dispersion term, so can put a state that dispersion binds, as it does a large adsorbed molecule, far too high. The methods' agreement is therefore also counted without it."], "members": [{"member": "H", "r²SCAN+rVV10": -0.7, "HSE06-D3(BJ)": -0.69, "rev-vdW-DF2": -0.81, "RPBE": -0.43}, {"member": "none", "note": "Its own record lists a doubt.", "r²SCAN+rVV10": -0.95, "HSE06-D3(BJ)": -0.93, "rev-vdW-DF2": -0.8, "RPBE": -0.47}], "agreement": {"margin": 0.03, "all methods but RPBE": {"on_each_member's_sign": {"agree": 2, "disagree": 0}, "on_each_pair's_order": {"agree": 0, "disagree": 0, "too_close_to_tell": 1}}, "all methods": {"on_each_member's_sign": {"agree": 2, "disagree": 0}, "on_each_pair's_order": {"agree": 0, "disagree": 0, "too_close_to_tell": 1}}, "HSE06-D3(BJ) against r²SCAN+rVV10": {"on_each_member's_sign": {"agree": 2, "disagree": 0}, "on_each_pair's_order": {"agree": 1, "disagree": 0}, "mean_difference": 0.015, "mean_absolute_difference_as_percent_of_the_mean_size": 1.8, "mean_absolute_difference_in_changes_between_members_as_percent_of_their_mean_size": 4.0}, "rev-vdW-DF2 against r²SCAN+rVV10": {"on_each_member's_sign": {"agree": 2, "disagree": 0}, "on_each_pair's_order": {"agree": 0, "disagree": 0, "too_close_to_tell": 1}, "mean_difference": 0.02, "mean_absolute_difference_as_percent_of_the_mean_size": 15.8, "mean_absolute_difference_in_changes_between_members_as_percent_of_their_mean_size": 104.0}, "RPBE against r²SCAN+rVV10": {"on_each_member's_sign": {"agree": 2, "disagree": 0}, "on_each_pair's_order": {"agree": 1, "disagree": 0}, "mean_difference": 0.375, "mean_absolute_difference_as_percent_of_the_mean_size": 45.5, "mean_absolute_difference_in_changes_between_members_as_percent_of_their_mean_size": 84.0}}}, {"quantity": "the reaction energy, in eV", "methods_and_checks": ["Plane-wave PAW DFT on slabs in the DFT code, with no zero-point terms. A learned potential proposed the structures, r²SCAN+rVV10 converged them, and any other method is a single point on those. This sort of step missed our check against measurements. Against 3 measured activation energies of hydrides' and HCl's sticking on Si(001) and Ge(001), with zero-point terms added and the lowest of our mechanisms for each, r²SCAN+rVV10 was off by 0.33 eV on average (98% of their mean size), and too low in each. On the same structures the error was 0.26 eV (77%) in HSE06-D3(BJ), 0.21 eV (62%) in rev-vdW-DF2, 0.19 eV (57%) in RPBE. An apparent activation energy of sticking is only a rough measure of the saddle's energy from the gas. RPBE has no dispersion term, so can put a state that dispersion binds, as it does a large adsorbed molecule, far too high. The methods' agreement is therefore also counted without it."], "members": [{"member": "H", "r²SCAN+rVV10": -2.95, "HSE06-D3(BJ)": -2.83, "rev-vdW-DF2": -2.86, "RPBE": -2.52, "ωB97M-V": -3.28}, {"member": "none", "note": "Its own record lists a doubt.", "r²SCAN+rVV10": -2.96, "HSE06-D3(BJ)": -2.81, "rev-vdW-DF2": -2.62, "RPBE": -2.31}], "agreement": {"margin": 0.03, "all methods but RPBE": {"on_each_member's_sign": {"agree": 2, "disagree": 0}, "on_each_pair's_order": {"agree": 0, "disagree": 0, "too_close_to_tell": 1}}, "all methods": {"on_each_member's_sign": {"agree": 2, "disagree": 0}, "on_each_pair's_order": {"agree": 0, "disagree": 0, "too_close_to_tell": 1}}, "HSE06-D3(BJ) against r²SCAN+rVV10": {"on_each_member's_sign": {"agree": 2, "disagree": 0}, "on_each_pair's_order": {"agree": 0, "disagree": 0, "too_close_to_tell": 1}, "mean_difference": 0.135, "mean_absolute_difference_as_percent_of_the_mean_size": 4.6, "mean_absolute_difference_in_changes_between_members_as_percent_of_their_mean_size": null}, "rev-vdW-DF2 against r²SCAN+rVV10": {"on_each_member's_sign": {"agree": 2, "disagree": 0}, "on_each_pair's_order": {"agree": 0, "disagree": 0, "too_close_to_tell": 1}, "mean_difference": 0.215, "mean_absolute_difference_as_percent_of_the_mean_size": 7.3, "mean_absolute_difference_in_changes_between_members_as_percent_of_their_mean_size": null}, "RPBE against r²SCAN+rVV10": {"on_each_member's_sign": {"agree": 2, "disagree": 0}, "on_each_pair's_order": {"agree": 0, "disagree": 0, "too_close_to_tell": 1}, "mean_difference": 0.54, "mean_absolute_difference_as_percent_of_the_mean_size": 18.3, "mean_absolute_difference_in_changes_between_members_as_percent_of_their_mean_size": null}}}]}